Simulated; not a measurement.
{"formula": "InGaF4", "space_group": "C2/c", "property": "phonon spectrum", "method": {"name": "harmonic phonons by finite displacements in r²SCAN", "program": "Our DFT code for the forces and phonopy 4.13 for the interpolation, with our own scripts for the force constants and sums", "known_error": "In our tests of r²SCAN, 11 of 136 crystals with a measured structure had an imaginary mode, and in 7 crystals whose lowest mode was at 20i to 73i cm⁻¹, VASP's lay within 9 cm⁻¹ of it."}, "notes": ["The force constants are from frozen waves at 6 distinct wavevectors, on a superlattice that is at least 9 Å across.", "The LO–TO splitting is from Born charges and ε∞ found by perturbation theory in our DFT code with r²SCAN.", "The optical frequencies at Γ are without the shift of the longitudinal modes.", "The zone's boundary is listed only where a wave doubles the cell.", "A negative frequency is an imaginary one.", "Wavevectors q are in the reciprocal axes of the conventional cell. After ≡ comes the shortest equivalent one.", "The remaining notes are on the crystal's structure and ground state.", "The gap of a halide in r²SCAN is typically 25 to 35% too narrow, by our tests."], "caution": "Some of these results are doubtful; see the notes after them.", "structure": {"cell": {"a": 7.802, "b": 10.678, "c": 4.916, "beta": 113.86}, "sites": [["In", "4e", 0, 0.1474, 0.25], ["Ga", "4e", 0, 0.5815, 0.25], ["F", "8f", 0.1476, 0.2995, 0.6795], ["F", "8f", 0.1454, 0.448, 0.1632]], "relaxed_in": "r²SCAN", "starting_structure": "a calculated one from the Alexandria database"}, "values": {"has_imaginary_modes": true, "most_imaginary_frequency_cm-1": -22, "most_imaginary_at": "q = (1, 0, 0) ≡ (0, 1, 0)", "highest_frequency_cm-1": 562, "optical_frequencies_at_gamma_cm-1": [-2, 12, 45, 66, 69, 70, 72, 116, 136, 152, 156, 162, 178, 181, 206, 236, 243, 251, 252, 285, 287, 325, 335, 355, 376, 446, 465, 476, 489, 490, 516, 540, 553], "highest_longitudinal_frequency_at_gamma_cm-1": 555, "frequencies_at_zone_boundary_cm-1": {"q = (1, 0, 0) ≡ (0, 1, 0)": [-22, -15, 41, 43, 52, 52, 56, 58, 67, 81, 117, 138, 138, 160, 161, 185, 188, 206, 235, 245, 251, 278, 282, 289, 322, 345, 366, 366, 448, 481, 484, 487, 504, 518, 543, 559], "q = (1/2, 1/2, 1/2)": [-2, 41, 41, 51, 56, 71, 74, 76, 95, 99, 118, 137, 158, 166, 166, 180, 188, 194, 211, 231, 246, 253, 285, 288, 356, 356, 367, 372, 456, 457, 477, 483, 505, 524, 549, 562], "q = (1/2, 1/2, 0)": [29, 34, 35, 45, 46, 60, 67, 76, 85, 88, 119, 125, 156, 161, 163, 177, 194, 215, 233, 242, 246, 266, 285, 287, 326, 333, 359, 376, 454, 476, 478, 490, 518, 525, 548, 556], "q = (0, 0, 1/2)": [32, 32, 47, 47, 60, 60, 69, 69, 79, 79, 124, 124, 153, 153, 192, 192, 196, 196, 205, 205, 258, 258, 289, 289, 356, 356, 373, 373, 460, 460, 482, 482, 508, 508, 551, 551], "q = (1, 0, 1/2)": [36, 36, 37, 37, 49, 49, 73, 73, 86, 86, 138, 138, 163, 163, 168, 168, 189, 189, 212, 212, 258, 258, 285, 285, 353, 353, 368, 368, 463, 463, 480, 480, 510, 510, 554, 554]}, "dispersion_cm-1": {"(ζ, 0, 0)": {"ζ = 0": [-2, 0, 0, 0, 45, 63, 66, 70, 72, 101, 129, 136, 152, 156, 162, 178, 202, 206, 236, 251, 252, 259, 285, 287, 329, 335, 355, 376, 465, 467, 476, 489, 516, 535, 540, 553], "ζ = 1/2*": [22, 29, 46, 47, 53, 60, 63, 67, 85, 89, 120, 132, 150, 158, 163, 179, 202, 212, 234, 245, 245, 264, 283, 285, 325, 335, 356, 376, 461, 471, 479, 494, 519, 525, 542, 556], "ζ = 1": [-22, -15, 41, 43, 52, 52, 56, 58, 67, 81, 117, 138, 138, 160, 161, 185, 188, 206, 235, 245, 251, 278, 282, 289, 322, 345, 366, 366, 448, 481, 484, 487, 504, 518, 543, 559]}, "(0, ζ, 0)": {"ζ = 0": [-2, 0, 0, 0, 13, 45, 66, 69, 72, 84, 116, 152, 152, 156, 162, 178, 181, 206, 236, 243, 252, 282, 287, 293, 325, 335, 372, 376, 446, 476, 489, 490, 501, 516, 553, 555], "ζ = 1/2*": [-33, 17, 32, 34, 39, 48, 65, 66, 71, 82, 113, 140, 148, 162, 163, 181, 181, 209, 234, 244, 252, 284, 284, 290, 323, 339, 370, 370, 447, 477, 484, 496, 500, 517, 546, 559], "ζ = 7/12*": [-34, 17, 35, 39, 40, 48, 64, 64, 70, 82, 114, 139, 145, 162, 163, 182, 182, 208, 234, 244, 252, 283, 284, 289, 323, 340, 368, 369, 447, 477, 484, 494, 502, 517, 545, 559], "ζ = 1": [-22, -15, 41, 43, 52, 52, 56, 58, 67, 81, 117, 138, 138, 160, 161, 185, 188, 206, 235, 245, 251, 278, 282, 289, 322, 345, 366, 366, 448, 481, 484, 487, 504, 518, 543, 559]}, "(0, 0, ζ)": {"ζ = 0": [-2, 0, 0, 0, 45, 49, 66, 70, 72, 83, 116, 136, 152, 156, 162, 178, 206, 214, 236, 251, 252, 265, 285, 287, 325, 335, 355, 376, 465, 471, 476, 489, 516, 526, 540, 553], "ζ = 1/6*": [-14, 16, 27, 42, 47, 51, 65, 67, 70, 91, 120, 132, 147, 155, 168, 174, 206, 207, 231, 245, 255, 270, 275, 291, 329, 347, 358, 374, 464, 467, 477, 489, 515, 521, 542, 553], "ζ = 1/4*": [-10, 23, 37, 48, 53, 54, 65, 65, 70, 95, 128, 129, 142, 153, 171, 173, 202, 207, 225, 237, 257, 267, 275, 293, 335, 358, 360, 372, 463, 464, 478, 488, 513, 516, 544, 553], "ζ = 1/2": [32, 32, 47, 47, 60, 60, 69, 69, 79, 79, 124, 124, 153, 153, 192, 192, 196, 196, 205, 205, 258, 258, 289, 289, 356, 356, 373, 373, 460, 460, 482, 482, 508, 508, 551, 551]}}, "density_of_states": {"bin_width_cm-1": 40, "percent_of_modes": [7, 16, 6, 9, 9, 7, 8, 4, 5, 6, 0, 8, 8, 7, 0], "percent_imaginary": 0.8}, "mean_frequency_cm-1": null, "zero_point_energy_meV_per_atom": null, "vibrational_entropy_J_per_K_mol_atoms": null, "isochoric_heat_capacity_J_per_K_mol_atoms": null}, "ground_state": {"method": "r²SCAN", "program": "our DFT code", "energy_above_hull_meV_per_atom": 31, "magnetic_order": "none"}, "notes_on_the_results": {"notes": ["There are imaginary modes at 3 of the 6 wavevectors that were calculated. The lowest calculated mode is 22i cm⁻¹ at the zone-boundary point q = (1, 0, 0) ≡ (0, 1, 0). It has 88% of its kinetic energy on In and 10% on F. In moves furthest. So the crystal would probably distort at 0 K, unless zero-point motion prevents it. Heat can make such a structure stable, which harmonic phonons can't show. The interpolation between the waves goes down to 34i cm⁻¹, which may be its own error.", "The sums over the modes don't count as values, since they need every mode to be real. With every imaginary mode, which is 0.8% of all, taken as a real one of the same size, the sums over the zone give a mean frequency of 246 cm⁻¹, a zero-point energy of 45.7 meV per atom, and at 298 K an entropy of 30.9 and a heat capacity of 21.4 J/(K·mol of atoms). The lowest gap in the spectrum runs from 294 to 321 cm⁻¹.", "The dispersion's lines are in the reciprocal axes of the conventional cell, and run from Γ up to the wave that doubles the primitive cell. A point with * is interpolated, which is least sure for the lowest branches, and can make a real mode imaginary. At ζ = 0 the longitudinal modes have their shift for that direction. On a superlattice under 10 Å across, a low mode with * can be off by half or more, as one was in our test of HfVGe. A mode with * that lies below the lowest calculated one may be the interpolation's own error. Here the interpolation may well make the lowest modes too soft.", "The remaining notes are on the crystal's structure and ground state.", "Another structure of this formula, one from OQMD in space group C2/c too but with its atoms arranged differently, lies 31 meV per atom below the crystal."]}, "run_times": {"this_property": ["Our DFT code, r²SCAN single point, 21 runs (12 atoms, 96 k-points): 17 to 30 s each on 4 vCPUs (Intel Xeon), summing to 8.0 min.", "Our DFT code, r²SCAN single point, 64 runs (24 atoms, 48 k-points): 9 to 41 s each on 16 vCPUs, summing to 16 min.", "Our DFT code, r²SCAN DFPT permittivity and Born charges with their ground state (12 atoms, 60 k-points, further k-points of its own for the field's response): 15 s on 16 vCPUs (Intel Xeon).", "phonopy, phonon spectrum and thermal properties from given force constants (12 atoms): 9 s on 4 vCPUs (Intel Xeon).", "phonopy, phonon density of states from given force constants (12 atoms): 4 s on 4 vCPUs (Intel Xeon).", "phonopy, phonon dispersion from given force constants (12 atoms): 2 s on 4 vCPUs (Intel Xeon).", "Together these used 4.9 vCPU-hours."]}}